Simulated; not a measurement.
{"material": "amorphous La₀.₇Ba₀.₃O₁.₁₆N₀.₁₃ on GaN", "family": "amorphous insulators on GaN and silicon carbide", "design": {"channel": "GaN", "host": "La", "guest": "Ba", "share": 0.3, "nitrogen": 0.1}, "what": "band alignment of amorphous La₀.₇Ba₀.₃O₁.₁₆N₀.₁₃ on GaN(0001)", "method": "The line-up is the mean of 10 stacks in r²SCAN, and the insulator's edges are the median of 6 vibrating cells in dielectric-dependent PBE0. All were quenched with the learned potential PET-MAD. The channel's edges are HSE06's, with spin–orbit coupling. The code is our DFT code, but for the channel's lattice and spin–orbit shift and the permittivity, which are VASP's. The interfaces are abrupt, with no interlayer. A stack has a gap if r²SCAN gives it over 0.3 eV at its one k-point. The others are averaged in, and the barriers are unsound if they are the majority. The optical permittivity is from r²SCAN in VASP.", "check_against_measurements": {"summary": "Barriers for holes were compared with 18 photoemission values from three groups, mostly of simple oxides on GaN. A change of insulator within one group's values was 0.63 eV off, against 1.03 eV for predicting no change, but among the metal oxides alone it was hardly better than predicting no change. Barriers for electrons failed the same check (1.6 eV off, no better than no change), and oxynitrides, the interface's own dipole and the other properties are unchecked.", "properties": {"barrier for holes": {"bar": "missed, with an error in a change of 0.63 eV, where 0.5 was allowed and predicting no change gives 1.03", "least_change_taken_as_resolved": "0.65 eV"}}, "failed": {"barrier for electrons": "an error in a change of 1.63 eV, against a bar of 0.50 and 1.60 for predicting no change"}}, "known_limit": "Against 12 measured cases on GaN and SiC, ten of this method's conduction edges were within about 0.8 eV, as often high as low. MgO's was about 3 eV too low, and that of an oxide of Al and Ti 1.5 eV too high. So a change in the barrier for electrons between insulators was no better than predicting none.", "caveats": ["By our own rule, a cell is partly crystallised if its cations' strongest Bragg peak is over half a perfect crystal's. Glassy ones have 0.15 to 0.4 of it, and some lie between.", "The hybrid's gaps of these glasses can miss those of real films by about 2 eV either way. Silica's is 9.9 eV against a measured 8.9 (Afanas'ev and Stesmans, 2000), and MgO's barriers on GaN are 2.3 eV for holes and 0.1 for electrons, against a measured 1.2 and 2.8 (Supardan and colleagues, 2019)."], "against_photoemission": "This very pair wasn't compared. In the check's La₂O₃ on GaN, the barrier for holes is 0.97 eV below one group's measured value. Nitrogen moves the valence edge, and this design may miss by another amount.", "percent_of_stacks_with_a_gap": 70.0, "channel_gap_ev": 3.154, "values": {"electron_barrier_ev": 0.725, "hole_barrier_ev": -0.754, "insulator_gap_ev": 3.125, "density_g_cm3": 5.309, "optical_permittivity": 4.033}, "standard_errors_of_sampling": {"electron_barrier_ev": 0.159, "hole_barrier_ev": 0.125, "insulator_gap_ev": 0.098, "density_g_cm3": 0.107, "optical_permittivity": 0.074}, "partly_crystallised_but_counted_with_the_rest": {"stacks": "1 of 10", "cells_of_the_glass": "1 of 6"}, "definitions": "The barrier for holes is the channel's valence edge less the insulator's, and that for electrons is the insulator's conduction edge less the channel's. By our own rule, the glass's valence edge passes over one filled level for every 20 anions, which in oxides usually puts it 0.2 to 0.7 eV under the highest, and with nitrogen can put it further. Its conduction edge passes over up to as many empty levels that are spread over fewer than ten atoms.", "run_times": ["r²SCAN and HSE06 on the channel's crystal in our DFT code (4 atoms): 11 s on 16 vCPUs (Intel Xeon).", "melt, quench and vibrations of the glass with PET-MAD, 6 runs (91 atoms): 1,677 to 2,306 s each on 4 vCPUs (AMD EPYC).", "r²SCAN relaxation of the glass in our DFT code, 6 runs (91 atoms): 162 to 432 s each on 16 vCPUs (AMD EPYC).", "levels of the glass in our DFT code, once with HSE06 and twice with dielectric-dependent PBE0, 6 runs (91 atoms): 323 to 631 s each on 16 vCPUs (AMD EPYC, Intel Xeon).", "melt and quench of the insulator on the channel with PET-MAD, 10 runs (268 atoms): 1,029 to 1,307 s each on 16 vCPUs (AMD EPYC, Intel Xeon).", "r²SCAN relaxation of the stack in our DFT code, 10 runs (358 atoms): 549 to 4,227 s each on 16 vCPUs (AMD EPYC, Intel Xeon)."]}